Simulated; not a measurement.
{"formula": "TiTaMoCo", "space_group": "F-43m", "property": "plasma frequency and Fermi velocity", "method": {"name": "r²SCAN", "program": "The DFT code and BoltzTraP2 26.3.1", "known_error": "In our tests on 28 metals, its plasma frequencies missed the measured ones by 13% in the median and were mostly too high, most of all in the magnets Fe and FeSn, at 1.7 and 2.6 times the measured."}, "notes": ["BoltzTraP2 interpolated the bands from 2696 irreducible k-points. The sums over the Fermi surface are at 300 K, without spin–orbit coupling. The plasma frequency is Drude's, unscreened. All electrons are taken to have one mean free path λ, which isn't calculated. Correlations that make electrons heavier are left out.", "These are the figures of the magnetic order that is given, and can change much with that order.", "The remaining notes are on the crystal's structure and ground state.", "r²SCAN puts the magnetic metals Cr, Fe and Co too low in energy beside many of their compounds, so one that has been made can seem unstable, most of all where that element is among its competing phases.", "r²SCAN can give a metal moments that are too large, or that the real one lacks, and can choose the wrong order."], "structure": {"cell": {"a": 6.203}, "sites": [["Ti", "4a", 0, 0, 0], ["Ta", "4b", 0.5, 0.5, 0.5], ["Mo", "4c", 0.25, 0.25, 0.25], ["Co", "4d", 0.75, 0.75, 0.75]], "relaxed_in": "r²SCAN", "starting_structure": "a calculated one from the Alexandria database"}, "values": {"plasma_frequency_eV": 3.73, "rms_fermi_velocity_1e5_m_per_s": 4.77, "resistivity_times_mean_free_path_1e-16_ohm_m2": 17.8}, "ground_state": {"method": "r²SCAN", "program": "dft", "energy_above_hull_meV_per_atom": 94, "magnetic_order": "antiferromagnetic"}, "notes_on_the_results": {"notes": ["On their own k-mesh, these sums have 0.35 states per eV and atom at the Fermi level."]}, "run_times": {"this_property": ["r²SCAN single point with band energies, 13 runs (8 atoms, 720 k-points, spin-polarised): from 24 s (bands at 75 k-points) to 75 s (bands at 674 k-points) on 16 vCPUs (Intel Xeon), summing to 10 min.", "BoltzTraP2, band interpolation and Boltzmann transport, 5 runs (8 atoms, 14 bands): from 4 s (75 irreducible k-points) to 61 s (2,696 irreducible k-points) on 4 vCPUs (AMD EPYC), summing to 90 s.", "Together these used 2.8 vCPU-hours."]}}